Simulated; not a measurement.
{"formula": "Sc4PdAgZn2", "space_group": "R-3m", "property": "relaxed structure and formation energy", "method": {"name": "r²SCAN", "program": "dft", "known_error": "On alloys and other crystals with few anions or none in our tests, it missed measured formation enthalpies by 0.05 eV per atom and volumes by 1.5% on average. Its competing phases and elements may have used any of our builds. Put on one zero, their energies agreed within 0.13 meV per atom in nine of ten, but about one magnetic run in fifty ended in another state."}, "notes": ["A learned potential took the relaxation's first steps, and DFT finished it. No distortion of lower symmetry was looked for, except any that an order of spins or orbitals brings, so the crystal may be unstable against one.", "The hull is built from a list of measured and predicted phases of these elements, in the same method. Most of those were relaxed by a learned potential and then loosely by DFT, which in a few left the potential's cell as it was.", "In our tests the cohesive energies of 22 transition metals missed by 0.4 eV per atom on average, and a compound carries its elements' errors in proportion.", "The states at the Fermi level are averaged over about 0.1 eV.", "A label such as Sc1 counts that element's sites, in the structure's order.", "The formation energy is relative to hcp Sc (ferromagnetic in r²SCAN, unlike the real metal; the moments lower that metal by about 40 meV per Sc atom), fcc Pd (ferromagnetic in r²SCAN, unlike the real metal; the moments lower that metal by about 10 meV per Pd atom), fcc Ag and hcp Zn.", "Our list of phases has no other structure of this formula, so none was compared."], "values": {"formation_energy_eV_per_atom": -0.487, "energy_above_hull_meV_per_atom": 14, "cohesive_energy_eV_per_atom": 3.74, "band_gap_eV": 0.0, "states_at_fermi_level_per_eV_per_atom": 0.64, "unenhanced_sommerfeld_coefficient_mJ_per_K2_per_mol_of_atoms": 1.51, "density_g_per_cm3": 5.82, "volume_Å3_per_atom": 18.73, "magnetic_order": "none", "dimensions_of_bonding": 3, "is_polar": false, "nearest_neighbours_Å": {"Sc–Pd": 2.82, "Sc–Zn": 2.86, "Sc–Ag": 2.92}, "neighbours": {"Sc1": "1 Pd at 2.82 Å, 4 Zn (3 at 2.86 and 1 at 2.92 Å), 3 Ag at 2.92 Å and 6 Sc (3 at 3.34 and 3 at 3.43 Å)", "Sc2": "3 Pd at 2.88 Å, 4 Zn (1 at 2.88 and 3 at 2.94 Å), 1 Ag at 2.95 Å and 6 Sc (3 at 3.28 and 3 at 3.34 Å)", "Pd": "8 Sc (2 at 2.82 and 6 at 2.88 Å) and 6 Zn at 3.37 Å", "Ag": "8 Sc (6 at 2.92 and 2 at 2.95 Å) and 6 Zn at 3.32 Å", "Zn": "8 Sc at 2.86 to 2.94 Å, 3 Ag at 3.32 Å and 3 Pd at 3.37 Å"}, "lowest_mixture_of_other_formulas": [{"formula": "Sc3AgZn2", "space_group": "P4/mmm", "share_of_atoms": 0.5, "formation_energy_eV_per_atom": -0.363, "structure_is_from": "Alexandria"}, {"formula": "Sc3Pd2Zn", "space_group": "P4/mmm", "share_of_atoms": 0.375, "formation_energy_eV_per_atom": -0.746, "structure_is_from": "OQMD"}, {"formula": "Sc3Ag2Zn", "space_group": "P4/mmm", "share_of_atoms": 0.125, "formation_energy_eV_per_atom": -0.315, "structure_is_from": "Alexandria"}], "energy_above_that_mixture_meV_per_atom": 14}, "structure": {"cell": {"a": 4.735, "c": 23.153}, "sites": [["Sc", "6c", 0, 0, 0.1219], ["Sc", "6c", 0, 0, 0.3724], ["Pd", "3a", 0, 0, 0], ["Ag", "3b", 0, 0, 0.5], ["Zn", "6c", 0, 0, 0.2478]], "relaxed_in": "r²SCAN", "before_relaxation": {"source": "a calculated one from the Alexandria database", "space_group": "R-3m", "cell": {"a": 4.762, "c": 23.272}, "sites": [["Sc", "6c", 0, 0, 0.122], ["Sc", "6c", 0, 0, 0.3724], ["Pd", "3a", 0, 0, 0], ["Ag", "3b", 0, 0, 0.5], ["Zn", "6c", 0, 0, 0.2477]]}}, "notes_on_the_results": {"notes": ["No lower state came from starting with parallel or opposed spins."]}, "run_times": {"relaxation_and_ground_state": ["The learned potential PET-MAD, first guess at the structure, which DFT may not use (8 atoms): 10 s on 4 vCPUs (AMD EPYC).", "r²SCAN single point, 11 runs: from 8 s (8 atoms, 256 k-points, light settings) to 29 s (16 atoms, 128 k-points, spin-polarised, light settings) on 4 vCPUs (AMD EPYC), summing to 3.1 min.", "r²SCAN relaxation (8 atoms, 256 k-points, 4 steps): 15 s on 4 vCPUs (AMD EPYC).", "r²SCAN single point with band energies (8 atoms, 338 k-points, bands at 154 k-points): 13 s on 16 vCPUs (Intel Xeon).", "Together these used 18 vCPU-minutes."]}}